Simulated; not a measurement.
{"material": "HfSSe on Mo₀.₇₅W₀.₂₅Te₂", "family": "stacked monolayers of transition-metal dichalcogenides", "design": {"first": "Mo0.75W0.25Te2", "second": "HfSSe"}, "what": "The band offsets of one monolayer on another. The barrier for an electron is the second sheet's conduction edge less the first's, and for a hole the first's valence edge less the second's. Where a sheet's two faces are of different elements, the one named last faces the other sheet. A polar sheet's free structure may be given either way up. No sheet's stability was tested. Structures are Cartesian, in Å.", "method": "Each free sheet is relaxed in r²SCAN+rVV10 within its structure type, after a rough relaxation in PBEsol. Its band edges against the vacuum are HSE06's, with r²SCAN's shift by spin–orbit coupling. A slightly strained common cell, relaxed in r²SCAN+rVV10, adds the dipole that joining makes. It stands for a twisted or incommensurate stack, on which the spacing and binding depend. The sheets' mixing of states and screening of each other are left out, as are excitons, and an alloy is one ordered cell. All is in VASP, without spin polarisation.", "check_against_measurements": {"summary": "Five measured barriers for electrons, all between dichalcogenides of Mo, W or Pt, were missed by 0.07 eV on average, and the difference between two that share a sheet by 0.13 eV, against 0.29 for predicting no change. Three are differences of excitons' energies that neglect their binding, so are probably too small (Baranowski 2017, Catanzaro 2023, Zhao 2024), one is converted from a valence offset (Li 2021, with Goryca 2019's gaps), and the only one from tunnelling spectra was missed by 0.26 eV (Zhang 2025). No polar sheet, no sheet of Zr, Hf or Pd, and no gap or binding energy was checked.", "properties": {"barrier for electrons": {"bar": "missed, with only five measured junctions and four independent changes, where it asks for six of each (their error in a change was 0.13 eV, against 0.29 for predicting none)", "least_change_taken_as_resolved": "0.3 eV"}}, "failed": {"barrier for holes": "an error in a change of 1.12 eV, against a bar of 0.35 and 1.07 for predicting no change, mostly through three doubtful measurements among nine"}}, "warnings": ["The telluride alloy is in its prismatic form. Grown crystals with over about 8% of W are distorted semimetals instead (Rhodes et al., arXiv:1610.02480)."], "first": {"name": "Mo0.75W0.25Te2", "formula": "Mo3WTe8", "structure_type": "trigonal prisms, with the metals ordered in a 2×2 cell", "edges_against_the_facing_vacuum_eV": {"r2SCAN": {"valence": -4.986, "conduction": -3.826}, "HSE06": {"valence": -5.167, "conduction": -3.675}, "HSE06_with_spin_orbit_shift": {"valence": -5.002, "conduction": -3.675}}, "edges_in_this_cell's_zone": ["K", "K"], "gap_eV": 1.328, "least_direct_gap_eV": 1.328, "vacuum_rise_from_far_to_facing_side_eV": 0.0, "before_relaxing": {"symbols": ["Te", "Mo", "Te", "Te", "Mo", "Te", "Te", "Mo", "Te", "Te", "W", "Te"], "cell": [[7.1788, 0.0, 0.0], [-3.5894, 6.217023, 0.0], [0.0, 0.0, 17.58497]], "positions": [[0.0, 2.072341, 7.0], [0.0, 0.0, 8.792485], [0.0, 2.072341, 10.58497], [-1.7947, 5.180853, 7.0], [-1.7947, 3.108512, 8.792485], [-1.7947, 5.180853, 10.58497], [3.5894, 2.072341, 7.0], [3.5894, 0.0, 8.792485], [3.5894, 2.072341, 10.58497], [1.7947, 5.180853, 7.0], [1.7947, 3.108512, 8.792485], [1.7947, 5.180853, 10.58497]]}, "relaxed": {"symbols": ["Te", "Mo", "Te", "Te", "Mo", "Te", "Te", "Mo", "Te", "Te", "W", "Te"], "cell": [[7.085791, 0.0, 0.0], [-3.542896, 6.136475, 0.0], [0.0, 0.0, 17.594649]], "positions": [[-0.000804, 2.045028, 7.001864], [-3.540286, 6.134969, 8.797324], [-0.000804, 2.045028, 10.592785], [-1.771448, 5.113729, 7.0], [-1.771448, 3.071251, 8.797324], [-1.771448, 5.113729, 10.594649], [3.543699, 2.045028, 7.001864], [-0.00261, 6.134969, 8.797324], [3.543699, 2.045028, 10.592785], [1.771448, 5.114657, 7.001864], [1.771448, 3.068238, 8.797324], [1.771448, 5.114657, 10.592785]]}}, "second": {"name": "HfSSe", "formula": "HfSeS", "structure_type": "octahedra, like CdI₂", "edges_against_the_facing_vacuum_eV": {"r2SCAN": {"valence": -6.143, "conduction": -4.984}, "HSE06": {"valence": -6.394, "conduction": -4.838}, "HSE06_with_spin_orbit_shift": {"valence": -6.246, "conduction": -4.835}}, "edges_in_this_cell's_zone": ["Γ", "M"], "gap_eV": 1.411, "least_direct_gap_eV": 2.289, "vacuum_rise_from_far_to_facing_side_eV": 0.069, "before_relaxing": {"symbols": ["S", "Hf", "Se"], "cell": [[3.6465, 0.0, 0.0], [-1.82325, 3.157962, 0.0], [0.0, 0.0, 17.129279]], "positions": [[-0.0, 2.105308, 7.0], [0.0, 0.0, 8.438812], [1.82325, 1.052654, 10.129279]]}, "relaxed": {"symbols": ["S", "Hf", "Se"], "cell": [[3.689182, 0.0, 0.0], [-1.844591, 3.194925, 0.0], [0.0, 0.0, 16.992775]], "positions": [[-0.0, 2.12995, 7.0], [-0.0, 0.0, 8.385896], [1.844591, 1.064975, 9.992775]]}}, "alignment": "type II, with electrons in HfSSe and holes in Mo₀.₇₅W₀.₂₅Te₂, 0.31 eV apart", "barriers_from_first_into_second_eV": {"electron": -1.022, "hole": 1.106}, "stack": {"principal_strains": [[-0.008, -0.008], [0.0082, 0.0082]], "spacing_A": 3.666, "rigid_binding_meV_per_A2": 15.69, "rise_of_second_sheet_by_the_dipole_eV": 0.138, "before_relaxing": {"symbols": ["Te", "Mo", "Te", "Te", "Mo", "Te", "Te", "Mo", "Te", "Te", "W", "Te", "Te", "Mo", "Te", "Te", "Mo", "Te", "Te", "Mo", "Te", "Te", "W", "Te", "Te", "Mo", "Te", "Te", "Mo", "Te", "Te", "Mo", "Te", "Te", "W", "Te", "Te", "Mo", "Te", "Te", "Mo", "Te", "Te", "Mo", "Te", "Te", "W", "Te", "Te", "Mo", "Te", "Te", "Mo", "Te", "Te", "Mo", "Te", "Te", "W", "Te", "Te", "Mo", "Te", "Te", "Mo", "Te", "Te", "Mo", "Te", "Te", "W", "Te", "Te", "Mo", "Te", "Te", "Mo", "Te", "Te", "Mo", "Te", "Te", "W", "Te", "S", "Hf", "Se", "S", "Hf", "Se", "S", "Hf", "Se", "S", "Hf", "Se", "S", "Hf", "Se", "S", "Hf", "Se", "S", "Hf", "Se", "S", "Hf", "Se", "S", "Hf", "Se", "S", "Hf", "Se", "S", "Hf", "Se", "S", "Hf", "Se", "S", "Hf", "Se", "S", "Hf", "Se", "S", "Hf", "Se", "S", "Hf", "Se", "S", "Hf", "Se", "S", "Hf", "Se", "S", "Hf", "Se", "S", "Hf", "Se", "S", "Hf", "Se", "S", "Hf", "Se", "S", "Hf", "Se", "S", "Hf", "Se", "S", "Hf", "Se"], "cell": [[18.597185, 0.0, 0.0], [9.298594, 16.105635, 0.0], [0.0, 0.0, 24.016424]], "positions": [[20.590344, 11.119862, 7.001864], [17.269793, 6.90524, 8.797324], [20.590344, 11.119862, 10.592785], [17.933001, 8.819753, 7.0], [19.92262, 9.202655, 8.797324], [17.933001, 8.819753, 10.594649], [19.925857, 14.572635, 7.001864], [16.606586, 10.351363, 8.797324], [19.925857, 14.572635, 10.592785], [17.267912, 12.270787, 7.001864], [19.26137, 12.654428, 8.797324], [17.267912, 12.270787, 10.592785], [15.276862, 6.518251, 7.001864], [11.956311, 2.30363, 8.797324], [15.276862, 6.518251, 10.592785], [12.619519, 4.218143, 7.0], [14.609139, 4.601045, 8.797324], [12.619519, 4.218143, 10.594649], [14.612376, 9.971025, 7.001864], [11.293105, 5.749753, 8.797324], [14.612376, 9.971025, 10.592785], [11.95443, 7.669177, 7.001864], [13.947889, 8.052818, 8.797324], [11.95443, 7.669177, 10.592785], [9.96338, 1.916641, 7.001864], [15.941423, 13.807655, 8.797324], [9.96338, 1.916641, 10.592785], [16.604631, 15.722168, 7.0], [18.594251, 16.10507, 8.797324], [16.604631, 15.722168, 10.594649], [9.298894, 5.369415, 7.001864], [5.979623, 1.148143, 8.797324], [9.298894, 5.369415, 10.592785], [6.640948, 3.067567, 7.001864], [8.634407, 3.451208, 8.797324], [6.640948, 3.067567, 10.592785], [13.948492, 13.420667, 7.001864], [10.627941, 9.206045, 8.797324], [13.948492, 13.420667, 10.592785], [11.291149, 11.120558, 7.0], [13.280769, 11.50346, 8.797324], [11.291149, 11.120558, 10.594649], [3.985412, 0.767805, 7.001864], [9.964735, 12.652168, 8.797324], [3.985412, 0.767805, 10.592785], [10.62606, 14.571592, 7.001864], [12.619519, 14.955233, 8.797324], [10.62606, 14.571592, 10.592785], [8.63501, 8.819057, 7.001864], [5.314459, 4.604435, 8.797324], [8.63501, 8.819057, 10.592785], [5.977667, 6.518948, 7.0], [7.967287, 6.90185, 8.797324], [5.977667, 6.518948, 10.594649], [7.970524, 12.27183, 7.001864], [4.651253, 8.050558, 8.797324], [7.970524, 12.27183, 10.592785], [23.909763, 9.969982, 7.001864], [7.306037, 10.353623, 8.797324], [23.909763, 9.969982, 10.592785], [3.321529, 4.217446, 7.001864], [18.598163, 0.002825, 8.797324], [3.321529, 4.217446, 10.592785], [19.26137, 1.917338, 7.0], [2.653805, 2.30024, 8.797324], [19.26137, 1.917338, 10.594649], [21.254227, 7.67022, 7.001864], [17.934956, 3.448948, 8.797324], [21.254227, 7.67022, 10.592785], [18.596281, 5.368372, 7.001864], [20.58974, 5.752013, 8.797324], [18.596281, 5.368372, 10.592785], [25.903825, 15.721472, 7.001864], [22.583275, 11.50685, 8.797324], [25.903825, 15.721472, 10.592785], [23.246482, 13.421363, 7.0], [25.236102, 13.804265, 8.797324], [23.246482, 13.421363, 10.594649], [15.940745, 3.06861, 7.001864], [21.920068, 14.952973, 8.797324], [15.940745, 3.06861, 10.592785], [13.2828, 0.766762, 7.001864], [15.276259, 1.150403, 8.797324], [13.2828, 0.766762, 10.592785], [9.608593, 11.980799, 17.016424], [7.748875, 13.054508, 15.630528], [7.748875, 10.90709, 14.023649], [13.32803, 11.980799, 17.016424], [11.468312, 13.054508, 15.630528], [11.468312, 10.90709, 14.023649], [17.047467, 11.980799, 17.016424], [15.187749, 13.054508, 15.630528], [15.187749, 10.90709, 14.023649], [20.766904, 11.980799, 17.016424], [18.907186, 13.054508, 15.630528], [18.907186, 10.90709, 14.023649], [24.486341, 11.980799, 17.016424], [22.626623, 13.054508, 15.630528], [22.626623, 10.90709, 14.023649], [7.748875, 8.759672, 17.016424], [5.889156, 9.833381, 15.630528], [5.889156, 7.685963, 14.023649], [11.468312, 8.759672, 17.016424], [9.608593, 9.833381, 15.630528], [9.608593, 7.685963, 14.023649], [15.187749, 8.759672, 17.016424], [13.32803, 9.833381, 15.630528], [13.32803, 7.685963, 14.023649], [18.907186, 8.759672, 17.016424], [17.047467, 9.833381, 15.630528], [17.047467, 7.685963, 14.023649], [22.626623, 8.759672, 17.016424], [20.766904, 9.833381, 15.630528], [20.766904, 7.685963, 14.023649], [5.889156, 5.538545, 17.016424], [4.029438, 6.612254, 15.630528], [4.029437, 4.464836, 14.023649], [9.608593, 5.538545, 17.016424], [7.748874, 6.612254, 15.630528], [7.748874, 4.464836, 14.023649], [13.32803, 5.538545, 17.016424], [11.468311, 6.612254, 15.630528], [11.468311, 4.464836, 14.023649], [17.047467, 5.538545, 17.016424], [15.187748, 6.612254, 15.630528], [15.187748, 4.464836, 14.023649], [20.766904, 5.538545, 17.016424], [18.907185, 6.612254, 15.630528], [18.907185, 4.464836, 14.023649], [4.029437, 2.317418, 17.016424], [2.169719, 3.391127, 15.630528], [2.169719, 1.243709, 14.023649], [7.748874, 2.317418, 17.016424], [5.889156, 3.391127, 15.630528], [5.889156, 1.243709, 14.023649], [11.468311, 2.317418, 17.016424], [9.608593, 3.391127, 15.630528], [9.608593, 1.243709, 14.023649], [15.187748, 2.317418, 17.016424], [13.32803, 3.391127, 15.630528], [13.328029, 1.243709, 14.023649], [18.907185, 2.317418, 17.016424], [17.047467, 3.391127, 15.630528], [17.047466, 1.243709, 14.023649], [11.468312, 15.201926, 17.016424], [0.31, 0.17, 15.630528], [9.608594, 14.128217, 14.023649], [15.187749, 15.201926, 17.016424], [4.029437, 0.17, 15.630528], [13.328031, 14.128217, 14.023649], [18.907186, 15.201926, 17.016424], [7.748874, 0.17, 15.630528], [17.047468, 14.128217, 14.023649], [22.626623, 15.201926, 17.016424], [11.468311, 0.17, 15.630528], [20.766904, 14.128217, 14.023649], [26.34606, 15.201926, 17.016424], [15.187748, 0.17, 15.630528], [24.486341, 14.128217, 14.023649]]}, "relaxed": {"symbols": ["Te", "Mo", "Te", "Te", "Mo", "Te", "Te", "Mo", "Te", "Te", "W", "Te", "Te", "Mo", "Te", "Te", "Mo", "Te", "Te", "Mo", "Te", "Te", "W", "Te", "Te", "Mo", "Te", "Te", "Mo", "Te", "Te", "Mo", "Te", "Te", "W", "Te", "Te", "Mo", "Te", "Te", "Mo", "Te", "Te", "Mo", "Te", "Te", "W", "Te", "Te", "Mo", "Te", "Te", "Mo", "Te", "Te", "Mo", "Te", "Te", "W", "Te", "Te", "Mo", "Te", "Te", "Mo", "Te", "Te", "Mo", "Te", "Te", "W", "Te", "Te", "Mo", "Te", "Te", "Mo", "Te", "Te", "Mo", "Te", "Te", "W", "Te", "S", "Hf", "Se", "S", "Hf", "Se", "S", "Hf", "Se", "S", "Hf", "Se", "S", "Hf", "Se", "S", "Hf", "Se", "S", "Hf", "Se", "S", "Hf", "Se", "S", "Hf", "Se", "S", "Hf", "Se", "S", "Hf", "Se", "S", "Hf", "Se", "S", "Hf", "Se", "S", "Hf", "Se", "S", "Hf", "Se", "S", "Hf", "Se", "S", "Hf", "Se", "S", "Hf", "Se", "S", "Hf", "Se", "S", "Hf", "Se", "S", "Hf", "Se", "S", "Hf", "Se", "S", "Hf", "Se", "S", "Hf", "Se", "S", "Hf", "Se"], "cell": [[18.597185, 0.0, 0.0], [9.298594, 16.105635, 0.0], [0.0, 0.0, 24.252916]], "positions": [[20.59109, 11.118988, 7.002488], [17.268942, 6.907025, 8.808606], [20.593375, 11.11975, 10.619594], [17.933038, 8.819948, 7.000471], [19.922845, 9.203493, 8.80872], [17.934812, 8.82123, 10.620134], [19.926081, 14.573732, 7.002207], [16.606564, 10.351054, 8.80988], [19.922234, 14.576362, 10.613341], [17.266764, 12.270499, 7.00264], [19.260939, 12.653991, 8.810164], [17.266091, 12.269734, 10.620651], [15.277671, 6.517325, 7.002257], [11.957424, 2.304367, 8.806947], [15.277175, 6.517612, 10.620898], [12.619612, 4.218217, 7.000293], [14.61026, 4.60112, 8.808819], [12.624487, 4.217598, 10.617694], [14.612843, 9.972091, 7.002226], [11.293574, 5.749201, 8.809684], [14.610247, 9.967588, 10.614989], [11.953054, 7.668874, 7.002342], [13.947083, 8.0514, 8.808871], [11.950854, 7.668962, 10.617532], [9.964161, 1.915892, 7.002052], [15.942715, 13.808091, 8.809354], [9.966022, 1.919424, 10.611045], [16.604609, 15.722174, 7.000369], [18.592976, 16.106323, 8.807908], [16.603822, 15.724843, 10.621461], [9.299292, 5.370664, 7.002633], [5.979539, 1.148068, 8.809017], [9.300944, 5.370972, 10.620495], [6.63975, 3.067374, 7.002354], [8.633723, 3.452396, 8.809426], [6.638655, 3.066031, 10.619757], [13.949485, 13.419674, 7.002133], [10.626893, 9.205845, 8.808224], [13.952395, 13.41691, 10.61306], [11.291076, 11.120572, 7.0], [13.281062, 11.50264, 8.806995], [11.289699, 11.122302, 10.608381], [3.985792, 0.768977, 7.002292], [9.964304, 12.6536, 8.807514], [3.986993, 0.768079, 10.620137], [10.624878, 14.571557, 7.002288], [12.621086, 14.955328, 8.808622], [10.629491, 14.573047, 10.615159], [8.635735, 8.818064, 7.002456], [5.314114, 4.603411, 8.808395], [8.633235, 8.820861, 10.61861], [5.977838, 6.518822, 7.000413], [7.967375, 6.901736, 8.810323], [5.977514, 6.514507, 10.617737], [7.970897, 12.273141, 7.002239], [4.653395, 8.050193, 8.807829], [7.970605, 12.27615, 10.617679], [23.908632, 9.969739, 7.002245], [7.306031, 10.354641, 8.809217], [23.910951, 9.969116, 10.61933], [3.322256, 4.216376, 7.00199], [18.598198, 0.003364, 8.810303], [3.318284, 4.214855, 10.610873], [19.261239, 1.917305, 7.000627], [2.652747, 2.298772, 8.808902], [19.259722, 1.918917, 10.621773], [21.254718, 7.6715, 7.001904], [17.934859, 3.449226, 8.809509], [21.258402, 7.671315, 10.608126], [18.59493, 5.368189, 7.002104], [20.589092, 5.752181, 8.806948], [18.593121, 5.372943, 10.613302], [25.904721, 15.720562, 7.002538], [22.583731, 11.5063, 8.809046], [25.904169, 15.718067, 10.619729], [23.246428, 13.421283, 7.000303], [25.234949, 13.804236, 8.809207], [23.243886, 13.41902, 10.620138], [15.941265, 3.069693, 7.002393], [21.91925, 14.951235, 8.80742], [15.941381, 3.068615, 10.619068], [13.281665, 0.766453, 7.001938], [15.277258, 1.149851, 8.809055], [13.281179, 0.762963, 10.608083], [9.607883, 11.980077, 17.252691], [7.749214, 13.055075, 15.879714], [7.748234, 10.90454, 14.279861], [13.328335, 11.981611, 17.252023], [11.468602, 13.05454, 15.878615], [11.46944, 10.905516, 14.292549], [17.047967, 11.980904, 17.251984], [15.188155, 13.053747, 15.878715], [15.189846, 10.910906, 14.28314], [20.765716, 11.978735, 17.252916], [18.906863, 13.054453, 15.877859], [18.906114, 10.90645, 14.278618], [24.486726, 11.981453, 17.251381], [22.626029, 13.054335, 15.879808], [22.625419, 10.908737, 14.278595], [7.748907, 8.759284, 17.25138], [5.889551, 9.832968, 15.879826], [5.889228, 7.689708, 14.282848], [11.468277, 8.758276, 17.252528], [9.60835, 9.833813, 15.878618], [9.610172, 7.683937, 14.280204], [15.18765, 8.759937, 17.251529], [13.327264, 9.833227, 15.878923], [13.330663, 7.686087, 14.280011], [18.905723, 8.760318, 17.252477], [17.047707, 9.833666, 15.878146], [17.04619, 7.683894, 14.279574], [22.627052, 8.760308, 17.251078], [20.76721, 9.833481, 15.878607], [20.763695, 7.686458, 14.291065], [5.890724, 5.53871, 17.252621], [4.029706, 6.611708, 15.87856], [4.03294, 4.466546, 14.286818], [9.608345, 5.538066, 17.251769], [7.748983, 6.612013, 15.877608], [7.748663, 4.465183, 14.278499], [13.328038, 5.538696, 17.251275], [11.467807, 6.61228, 15.878695], [11.464924, 4.465403, 14.283223], [17.047386, 5.53847, 17.251842], [15.187765, 6.612388, 15.880403], [15.186682, 4.465888, 14.279201], [20.766901, 5.538069, 17.251364], [18.907442, 6.61298, 15.878996], [18.908419, 4.460459, 14.285595], [4.030696, 2.316421, 17.252281], [2.169058, 3.39113, 15.878645], [2.170273, 1.24307, 14.279432], [7.747489, 2.317911, 17.252593], [5.889052, 3.39115, 15.879438], [5.889344, 1.243346, 14.277205], [11.46685, 2.317928, 17.251473], [9.608969, 3.391755, 15.878263], [9.607075, 1.239498, 14.287365], [15.18933, 2.319415, 17.252529], [13.328555, 3.390638, 15.879281], [13.328365, 1.247082, 14.290261], [18.907805, 2.316433, 17.251958], [17.047505, 3.390897, 15.878665], [17.048019, 1.245049, 14.278278], [11.467099, 15.202725, 17.251365], [0.309927, 0.170242, 15.877476], [9.604861, 14.126452, 14.282851], [15.188666, 15.20186, 17.251026], [4.029298, 0.169813, 15.879896], [13.324865, 14.131457, 14.285502], [18.907151, 15.201573, 17.251703], [7.749023, 0.170414, 15.879795], [17.048207, 14.127345, 14.27985], [22.627363, 15.201206, 17.25128], [11.468019, 0.170237, 15.87842], [20.770388, 14.126424, 14.285002], [26.345609, 15.202415, 17.251935], [15.18786, 0.169697, 15.878277], [24.488294, 14.129583, 14.280343]]}}, "run_times": ["r²SCAN+rVV10 relaxation of a free sheet in VASP, on 5×5 k-points (12 atoms): 1,678 s on 16 vCPUs (AMD EPYC).", "r²SCAN and HSE06 bands of a free sheet in VASP, on 6×6 k-points (12 atoms): 240 s on 60 vCPUs (AMD EPYC).", "r²SCAN bands of a free sheet with spin–orbit coupling in VASP, on 6×6 k-points (12 atoms): 184 s on 60 vCPUs (Intel Xeon).", "r²SCAN+rVV10 relaxation of a free sheet in VASP, on 9×9 k-points (3 atoms): 1,118 s on 16 vCPUs (AMD EPYC).", "r²SCAN and HSE06 bands of a free sheet in VASP, on 12×12 k-points (3 atoms): 145 s on 16 vCPUs (Intel Xeon).", "r²SCAN bands of a free sheet with spin–orbit coupling in VASP, on 24×24 k-points (3 atoms): 318 s on 16 vCPUs (Intel Xeon).", "r²SCAN+rVV10 search for the stack's spacing in VASP, on 2×2 k-points (159 atoms): 7,882 s on 60 vCPUs (Intel Xeon).", "r²SCAN+rVV10 relaxation of the stack in VASP, on 2×2 k-points (159 atoms): 15,306 s on 60 vCPUs (Intel Xeon).", "r²SCAN+rVV10 energy and dipole of the stack in VASP, on 2×2 k-points (159 atoms): 7,001 s on 60 vCPUs (AMD EPYC).", "r²SCAN+rVV10 energy and dipole of the stack's lower sheet in VASP, on 2×2 k-points (84 atoms): 3,332 s on 60 vCPUs (Intel Xeon).", "r²SCAN+rVV10 energy and dipole of the stack's upper sheet in VASP, on 2×2 k-points (75 atoms): 3,070 s on 60 vCPUs (AMD EPYC)."]}